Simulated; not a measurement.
{"material": "amorphous Ga₃₅Sn₃₃Zn₃₂ oxide", "nominal_atomic_percent": {"Ga": 13.97, "O": 60.08, "Sn": 13.17, "Zn": 12.77}, "how_its_cells_were_made": "The learned potential PET-MAD-S 1.6 cooled 6 melts of about 100 atoms (starting temperature 3300 to 3700 K) at 73 to 240 K/ps, with its pressure corrected to DFT's, to 45% of their starting temperature, and then to 300 K in a few ps. VASP, in r²SCAN+rVV10 without spin, then relaxed each glass's atoms and volume at 0 K. Springs kept the hot anions from pairing. So fast a quench leaves more disorder than a real glass has, and the composition may really crystallise or unmix.", "cell": "Number 1 of 6. One cell's values scatter about the glass's.", "atoms_in_the_cell": {"Ga": 14, "O": 60, "Sn": 13, "Zn": 13}, "structure": {"method": "A learned potential's quench, last relaxed in r²SCAN+rVV10 by our DFT code.", "cubic_cell_side_angstrom": 10.748, "positions_angstrom": {"Ga": [[8.61, 10.66, 2.46], [7.16, 2.76, 7.34], [7.5, 7.39, 3.75], [1.96, 8.08, 2.5], [1.35, 0.42, 1.69], [1.82, 5.84, 4.1], [10.22, 9.54, 10.53], [4.1, 0.8, 5.37], [6.17, 7.65, 9.48], [7.01, 0.52, 4.89], [0.53, 7.18, 8.72], [3.79, 9.23, 0.08], [2.92, 9.77, 7.54], [1.19, 10.32, 4.64]], "O": [[8.82, 3.62, 8.02], [7.24, 3.83, 2.42], [10.61, 9.48, 5.52], [5.46, 4.44, 4.57], [7.21, 6.68, 8.34], [0.98, 10.57, 10.74], [1.24, 4.75, 0.56], [1.41, 2.3, 1.64], [1.75, 0.53, 7.75], [0.74, 6.7, 2.7], [10.0, 6.07, 7.92], [3.47, 2.45, 5.79], [4.87, 0.07, 6.94], [6.74, 4.22, 10.42], [2.0, 6.12, 8.99], [8.2, 6.05, 4.91], [1.28, 9.72, 2.93], [7.54, 9.12, 3.16], [3.69, 10.42, 9.31], [4.39, 7.64, 9.77], [4.22, 2.4, 2.19], [3.23, 10.69, 1.38], [6.53, 4.46, 6.84], [8.84, 9.67, 0.92], [3.52, 5.63, 5.83], [10.1, 1.4, 7.05], [10.26, 0.87, 2.3], [5.27, 0.4, 4.01], [3.04, 4.82, 3.17], [1.28, 3.78, 7.26], [10.53, 7.73, 10.31], [0.38, 5.51, 5.12], [9.62, 10.36, 8.97], [5.96, 7.41, 5.31], [2.97, 7.41, 3.94], [1.0, 1.46, 4.69], [7.48, 1.3, 8.46], [8.71, 6.56, 2.38], [8.98, 2.13, 0.1], [1.22, 8.73, 7.95], [10.11, 3.77, 2.69], [9.3, 3.5, 5.24], [6.34, 9.34, 8.63], [0.41, 2.6, 9.64], [5.5, 9.64, 0.76], [5.27, 2.49, 8.1], [6.72, 2.2, 5.61], [2.64, 7.98, 0.85], [3.97, 8.28, 7.11], [4.17, 4.8, 8.31], [9.23, 5.02, 0.23], [7.03, 0.98, 2.05], [8.65, 0.79, 4.16], [6.03, 6.54, 2.76], [2.79, 10.24, 5.53], [7.35, 9.83, 5.93], [4.2, 4.88, 0.56], [3.02, 2.83, 10.1], [5.53, 1.64, 10.62], [7.1, 7.15, 0.22]], "Sn": [[10.69, 10.24, 7.3], [4.62, 6.26, 4.18], [4.57, 3.96, 6.48], [5.79, 8.98, 6.67], [2.8, 3.7, 1.45], [10.49, 3.32, 0.74], [5.08, 0.57, 1.84], [10.3, 4.5, 6.69], [9.43, 1.75, 8.92], [10.07, 2.15, 3.89], [5.6, 0.52, 8.89], [4.89, 3.61, 9.8], [7.37, 5.48, 1.27]], "Zn": [[7.14, 8.74, 1.27], [9.78, 5.53, 3.68], [1.75, 4.12, 9.14], [10.44, 6.45, 1.03], [7.43, 4.04, 4.79], [1.56, 2.06, 6.5], [8.44, 5.34, 9.15], [2.05, 1.13, 9.67], [7.25, 6.27, 6.54], [5.48, 3.43, 3.0], [3.16, 6.38, 10.63], [7.25, 2.45, 0.78], [3.43, 6.54, 7.7]]}}, "density": {"method": "The volume that VASP's r²SCAN+rVV10 gave after the learned potential's quench.", "known_error": "It was 4% from the measured density (root mean square) in 45 oxide glasses and dense films.", "g_per_cm3": 5.79}, "thermal_conductivity": {"method": "Calculated by the harmonic theory of Allen and Feldman, in r²SCAN+rVV10 without spin, by our plane-wave PAW DFT code. That relaxed the cell's atoms again at its volume, to 0.003 eV/Å, and found its force constants by perturbation theory, at 500 eV and Γ. They were interpolated to 4×4×4 wavevectors, with the long-ranged forces of the Born charges. A mode's diffusivity sums its couplings to the others by the heat flux, and we gave that sum's delta function a Gaussian's standard deviation of 1 meV, which is four spacings of the lower half of the modes. The modes have Bose–Einstein statistics, and the structure is frozen at every temperature. Anharmonicity, the long free paths of sound waves, any electrons' heat and a film's interfaces are left out.", "known_error": "It usually reads low, and it failed its check on films. For about 55 bulk oxide glasses at room temperature, it gave a median 0.8 of the measured value, and 0.65 to 1.1 for eight in ten. About a quarter of those were measured as diffusivities, which we multiplied by our own heat capacities. For 19 oxide and nitride films the median was 0.8 too, but that range was 0.5 to 1.6, and it predicted the changes between one laboratory's films no better than assuming none. In–Zn and In–Ga–Zn oxides read 0.45 to 0.75, and no oxide of Hf or Zr could be checked. Other temperatures are nearly unchecked, and the cold values can be much lower still, as Si₃N₄'s was at 100 K.", "at_300_k_w_per_m_k": 0.8, "along_x_y_and_z_at_300_k_w_per_m_k": [0.784, 0.784, 0.831], "by_temperature_w_per_m_k": {"100 K": 0.446, "150 K": 0.588, "200 K": 0.685, "250 K": 0.753, "300 K": 0.8, "400 K": 0.857, "500 K": 0.889, "600 K": 0.908}}, "dielectric_response": {"method": "Perturbation theory in r²SCAN+rVV10 by our DFT code, on a shifted 2×2×2 mesh, with the ions' part from the harmonic modes at Γ. One soft mode can dominate that part in a cell.", "known_error": "These weren't themselves checked against measurements. In 356 oxide cells both constants were a median 2% above those of a method in VASP, whose static constant erred by about 25% against measured oxides. That one was 1.6 to 1.8 times too high for five of nine films with much La or Zr, and only 0.4 to 0.6 of the four highest measured constants, those of Nb₂O₅, SrTa₂O₆, LaLuO₃ and a bismuth borate.", "electronic_dielectric_constant": 3.93, "static_dielectric_constant": 15.7, "mean_born_charges_e": {"Ga": 2.97, "O": -2.01, "Sn": 3.91, "Zn": 2.18}}, "notes_on_the_results": {"remarks": ["1 of the 6 melts showed Bragg peaks at first, and ended amorphous only when cooled again, faster."]}, "run_times": ["r²SCAN+rVV10 relaxation, perturbation theory with a field and Allen–Feldman sums in our DFT code (100 atoms): 541 s on 16 vCPUs (AMD EPYC)."]}